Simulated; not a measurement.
{"formula": "ZnCN2", "space_group": "I-42d", "property": "doping limits", "method": {"name": "r²SCAN supercells of the charged native defects, at one k-point, corrected for their size, and set against HSE06's band edges, with the energies of some that come near setting a limit from a larger supercell of 160 atoms", "program": "VASP 6.6.1, with our DFT code for the band edges and the permittivity, and pydefect 0.10.1 for the correction", "known_error": "Where two crystals' limits differed by 0.75 eV or more, the one with the lower value had reached the higher measured carrier density in 26 of 26 p-type pairs, mostly against three oxides, and 36 of 47 n-type ones, and in wide gaps the limits can be too hopeful by 0.7 eV or more."}, "notes": ["The limits are from vacancies of Zn, C and N; the vacancy of a whole CN₂ ion; interstitial Zn, C and N; the antisites N on Zn, N on C, Zn on N and C on N. Net charges are in brackets, with any spin. With its electrons paired, each is taken at its usual charges, or, if it has none, at growing charges of both signs, up to one that is too great for it, and beyond 4 only as far as its ions' full charges lead. Unpaired electrons are tried where one of those states has a level for them. A listed state needn't be the defect's stable one anywhere in the gap, and at a high charge may include carriers that the host traps beside it. No molecular ion was calculated as an interstitial. The supercell has 64 atoms, and its images lie 10.3 Å apart. There, at one mean-value k-point, away from Γ, VASP relaxed 92 defect structures with PBEsol, and then, with r²SCAN, each defect's best at each charge that it held. A relaxation stops, often at its first step in the second functional, once it is predicted to gain under 4 meV more in the first or 8 meV in the second, and that gain is counted. One that runs out of steps may have up to 50 meV left. The size correction (after Kumagai and Oba) uses a static permittivity of 5.7 to 8.7 by axis.", "A limit is the Fermi level at which the first of these native defects costs nothing, and says nothing of whether a dopant dissolves or is shallow.", "The remaining notes are on the crystal's structure and ground state.", "The gap in r²SCAN is typically 20 to 30% too narrow, by our tests."], "caution": "The crystal's structure or ground state is in some doubt; see the notes after the results.", "values": {"host_band_gap_eV": 4.9, "p_type_limit_above_valence_band_eV": 1.35, "n_type_limit_below_conduction_band_eV": 0.8, "growth_for_these_limits": "the one that needs the least gas"}, "structure": {"cell": {"a": 8.786, "c": 5.411}, "sites": [["Zn", "8d", 0.0464, 0.25, 0.125], ["C", "8d", 0.5685, 0.25, 0.125], ["N", "16e", 0.0723, 0.6912, 0.4202]], "relaxed_in": "r²SCAN", "starting_structure": "a measured one from the Crystallography Open Database"}, "ground_state": {"method": "r²SCAN", "program": "our DFT code", "energy_above_hull_meV_per_atom": 0, "magnetic_order": "none"}, "notes_on_the_results": {"notes": ["Aligned by the mean electrostatic potential, HSE06's valence-band top lies 0.58 eV below r²SCAN's, and its conduction-band bottom 0.44 eV above r²SCAN's, whose gap is 3.89 eV with the supercell's settings. The chemical potentials are bounded by the crystal's competing phases, calculated in our DFT code with r²SCAN at 0 K, and by N₂ at 1000 K and 1 bar, with free energies from CODATA and the NIST-JANAF tables. Any lower form of its own formula is ignored.", "With r²SCAN, VASP also relaxed the defects that come within 0.2 eV of setting a limit in a larger supercell, of 160 atoms whose images lie 13.6 Å apart, and corrected them likewise. That changed their energies by +0.42 eV for interstitial Zn (2+), +0.11 eV for the Zn vacancy (2−) and +0.49 eV for interstitial N (3−). The results include those changes, while the structures and the other defects' energies are the first cell's. The first cell alone gave a p-type limit of 1.57 eV and an n-type limit of 0.85 eV. In our tests, doubling the cell once more moved such defects' pinning levels by 0.03 eV on average, either way, and by 0.16 at most.", "p-type limit: 1.35 eV, counted from the valence-band top into the gap. With the Fermi level there, interstitial Zn (2+) costs nothing. This is with chemical potentials, counted from the elements at 0 K, of 0.00 eV for Zn, 0.00 eV for C and −0.30 eV for N, in equilibrium with elemental C and elemental Zn. By these energies the crystal can't form from N₂ at 1000 K and 1 bar (−1.03 eV for N), so the growth that needs the least of that gas is taken, whether or not it is the best. For p-type doping it is usually the worst.", "In that growth, with the Fermi level at the valence-band top, the formation energies, in the order in which the donors would pin it, are −2.71 eV for interstitial Zn (2+), −1.99 eV for the CN₂ vacancy (2+), −2.64 eV for Zn on N (3+), −0.43 eV for the N vacancy (+), −0.66 eV for Zn on N (2+, spin 1/2), 0.36 eV for N on C (+), 1.75 eV for interstitial C (3+, spin 1/2), 0.59 eV for the CN₂ vacancy (+, spin 1/2), 1.96 eV for interstitial N (3+), 2.79 eV for interstitial C (4+), 1.07 eV for Zn on N (+), 2.16 eV for interstitial N (2+, spin 1/2), 1.58 eV for interstitial N (+), 5.66 eV for N on Zn (3+, spin 1), 5.36 eV for N on Zn (2+, spin 1/2) and 5.68 eV for N on Zn (+). Where a defect costs more at a greater charge, by these energies it never takes that charge with the Fermi level in the gap. For a lower form of interstitial N (3+) and a lower form of interstitial C (4+) there is only a rough estimate from PBEsol, by which each would pin the Fermi level later. Interstitial Zn (2+) has 4 N at 1.99 Å, and 4 Zn atoms have moved 1.0 Å away from it.", "n-type limit: 0.80 eV, counted from the conduction-band bottom into the gap. With the Fermi level there, the Zn vacancy (2−) costs nothing. This is in the same growth.", "In that growth, with the Fermi level at the conduction-band bottom, the formation energies, in the order in which the acceptors would pin it, are −1.59 eV for the Zn vacancy (2−), −1.64 eV for interstitial N (3−), −0.32 eV for interstitial N (2−, spin 1/2), −0.08 eV for C on N (−), 0.97 eV for the N vacancy (2−, spin 1/2), 1.70 eV for N on Zn (3−), 2.10 eV for the N vacancy (3−), 2.71 eV for Zn on N (3−), 1.20 eV for the N vacancy (−), 1.22 eV for interstitial N (−), 2.44 eV for Zn on N (2−, spin 1/2), 2.74 eV for N on Zn (2−, spin 1/2), 1.50 eV for the Zn vacancy (−, spin 1/2), 2.69 eV for N on Zn (−) and 2.75 eV for Zn on N (−). Where a defect costs more at a greater charge, by these energies it never takes that charge with the Fermi level in the gap. For the C vacancy (4−), a lower form of N on Zn (−), N on Zn (5−) and a lower form of Zn on N (3−) there is only a rough estimate from PBEsol, by which each would pin the Fermi level later. Around the Zn vacancy (2−), its 4 nearest N (at first 1.98 to 2.03 Å away) move about 0.3 Å outwards.", "HSE06 often falls short in a gap this wide. DD-RSH-CAM, a hybrid whose exact exchange follows the crystal's screening in r²SCAN, puts the band edges 6.3 eV apart, by our DFT code and without spin–orbit coupling. With its edges in place of HSE06's, the same defects would give a p-type limit of 2.30 eV and an n-type limit of 1.23 eV. In our tests on four oxides and nitrides, published n-type limits lay within about 0.2 eV of DD-RSH-CAM's, and three p-type ones between the two hybrids'.", "The N vacancy (3+), the N vacancy (2+), N on Zn (4+), Zn on N (5+) and Zn on N (4+) are left out, since each doesn't hold that charge here, and takes electrons from the valence band or from distant atoms. Whether a defect holds a charge was tested only in PBEsol or r²SCAN, so a state that is left out might be held with the Fermi level between r²SCAN's band edge and HSE06's.", "The remaining notes are on the crystal's structure and ground state.", "Learned potentials relaxed some other structures of this formula and put them higher, and DFT didn't calculate them, so one may still be lower."]}, "run_times": {"this_property": ["Our DFT code, r²SCAN single point (16 atoms, 45 k-points): 4 s on 4 vCPUs (AMD EPYC).", "Our DFT code, HSE06 single point with band energies (16 atoms, 45 k-points, bands at 4 k-points): 52 s on 16 vCPUs (AMD EPYC).", "Our DFT code, r²SCAN single point with band energies (16 atoms, 6×6×6 k-mesh, bands at 4 k-points): 13 s on 4 vCPUs (AMD EPYC).", "Our DFT code, r²SCAN DFPT Γ-point phonons, permittivity and Born charges with their ground state (16 atoms, 45 k-points, further k-points of its own for the field's response): 22 s on 16 vCPUs (AMD EPYC).", "pydefect, finite-size charge corrections, 127 runs: 2 to 4 s each on 4 vCPUs, summing to 5.1 min.", "Our DFT code, r²SCAN DFPT permittivity and Born charges with their ground state (16 atoms, 45 k-points, further k-points of its own for the field's response): 9 s on 16 vCPUs (AMD EPYC).", "Our DFT code, RPA@r²SCAN dielectric matrix at one q-point with its ground state (16 atoms, 3 k-points, 871 empty bands, 150 eV screening cutoff): 20 s on 16 vCPUs (AMD EPYC).", "Our DFT code, DD-RSH-CAM single point (16 atoms, 45 k-points): 41 s on 16 vCPUs (AMD EPYC).", "Our DFT code, DD-RSH-CAM's screened stand-in single point with band energies (16 atoms, 45 k-points, bands at 4 k-points): 75 s on 16 vCPUs (AMD EPYC).", "Its runs, timed or not, include those on the perfect crystal, and any on an element, but not those behind its hull of competing phases."]}}